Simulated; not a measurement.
{"formula": "Ca3Zn2Sn", "space_group": "Cmmm", "property": "electric field gradients and quadrupole couplings", "method": {"name": "r²SCAN", "program": "dft", "known_error": "In our tests on 74 crystals, 83 quadrupole couplings of various elements lay typically 10% from the measured ones, and within 25% four times in five, though small ones can be far off."}, "notes": ["The gradients are for atoms at rest. Vzz is the tensor's principal value of largest size. A coupling is the size of eQVzz/h, for the isotope's tabulated quadrupole moment Q (Stone, IAEA, INDC(NDS)-0833, 2021). A site's number counts its element's sites in the structure's order.", "Spin–orbit coupling is left out, which can move the gradients at and beside Sn. In our tests it moved some heavy elements' by next to nothing, and Bi's in Bi₂Se₃ by over half."], "caution": "Some of these results are doubtful; see the notes after them.", "structure": {"cell": {"a": 5.257, "b": 15.8, "c": 3.721}, "sites": [["Ca", "2a", 0, 0, 0], ["Ca", "4i", 0, 0.3292, 0], ["Zn", "4j", 0, 0.1689, 0.5], ["Sn", "2c", 0.5, 0, 0.5]], "relaxed_in": "r²SCAN", "starting_structure": "a calculated one from the Alexandria database"}, "values": {"sites": {"Ca1": {"Vzz_1e21_V_per_m2": 0.75, "asymmetry": 0.89, "isotope": "43Ca", "quadrupole_coupling_size_MHz": 0.74, "highest_NQR_line_MHz": 0.145}, "Ca2": {"Vzz_1e21_V_per_m2": -0.55, "asymmetry": 0.17, "isotope": "43Ca", "quadrupole_coupling_size_MHz": 0.548, "highest_NQR_line_MHz": 0.117}, "Zn": {"Vzz_1e21_V_per_m2": -1.9, "asymmetry": 0.17, "Vzz_axis": "along c", "isotope": "67Zn", "quadrupole_coupling_size_MHz": 5.61, "highest_NQR_line_MHz": 1.67}, "Sn": {"Vzz_1e21_V_per_m2": 7.53, "asymmetry": 0.48}}}, "ground_state": {"method": "r²SCAN", "program": "dft", "energy_above_hull_meV_per_atom": 138, "magnetic_order": "none"}, "notes_on_the_results": {"notes": ["At Ca1, Ca2 and Sn, a coarser mesh of k-points may change the gradient by up to a quarter, or by 0.04 × 10²¹ V/m² where it is small.", "Where the asymmetry is near 1, Vzz's sign and axis say little."]}, "run_times": {"this_property": ["r²SCAN single point with electric field gradients (6 atoms, 2,688 k-points): 16 s on 16 vCPUs (AMD EPYC).", "r²SCAN single point with electric field gradients (6 atoms, 1,188 k-points): 23 s on 4 vCPUs (AMD EPYC).", "Together these used 5.8 vCPU-minutes."]}}